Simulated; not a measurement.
{"series": "Crystals of Ti with 2 ligands bound by 1 Se, 2 ligands bound by 5 C", "what_changes": "the ligands, or the crystal's form", "about": "These values are gathered from the members' own records, and the series may have further members that aren't given here. A pair of members is compared in the methods that have both. The methods disagree on it if two put it in opposite orders, each by more than any stated margin, and it's otherwise too close to tell if one is within that margin. Signs are counted likewise. A percentage is null where the mean size is within the margin. Agreement between methods doesn't show that they're right.", "quantities": [{"quantity": "the static energy of sublimation, in kJ/mol", "methods_and_checks": ["Plane-wave PAW DFT in VASP 6.6.1, at 520 eV, without spin–orbit coupling. rev-vdW-DF2 relaxed the crystal, with its cell and in its starting symmetry unless a mode at Γ proved clearly unstable, and the free molecule. r²SCAN-D4, r²SCAN+rVV10 and, in all but the dearest crystals, PBE0-D4 are single points on those structures. The compound is taken to stay this crystal and to evaporate whole: melting, other crystal forms, the loss of a ligand and decomposition weren't calculated, so a value doesn't show that it can be sublimed. In a check against measurements, rev-vdW-DF2 met our marks for enthalpies and temperatures, but missed our mark for changes between like compounds. They're mostly halides, carbonyls, cyclopentadienyls and β-diketonates, with no amide or alkoxide. Some vibrations, single points and gases' shapes were redone after its first scores. On 69 measured crystals the enthalpy's mean error was 13% in rev-vdW-DF2, 13% in r²SCAN-D4, 19% in r²SCAN+rVV10 and 11% in PBE0-D4, with biases of +8%, +3%, +17% and +3%. Part of that is the measurements', as two of one compound differ by 13% on average, in the 39 that have several. In rev-vdW-DF2 the change between 92 like pairs was off by 14 kJ/mol (81% of its mean size), with the right sign in 40 of the 53 changes of 10 kJ/mol or more. On 29, the kelvins at which a measured pressure is reached were off by 8%, 12%, 8% and 12%, in that order of methods, and the pressures by a mean 1.0, 1.6, 1.0 and 1.7 powers of ten. For the 16 metal-organics, hypothetical packings included, log10 of the calculated pressure over the measured one averaged +1.2, +1.9, +0.1 and +2.4, and 9 M(acac)3's entropies of sublimation were 12 to 20% too high, which r²SCAN+rVV10's high enthalpies offset. Hypothetical packings were off by 24% in 25 enthalpies and 15% in 6 temperatures, in rev-vdW-DF2. The worst temperature, ZrBr4's, was off by -44%."], "members": [{"member": "Ti(C5H5)2(CH3Se)2 (C5H5 is c1cc[cH-]c1; CH3Se is C[Se-]) in P4_12_12, COD 4001225", "rev-vdW-DF2": 125.5, "r²SCAN-D4": 110.9, "r²SCAN+rVV10": 127.4, "PBE0-D4": 114.6}, {"member": "Ti(C4H9Se)2(C5H5)2 (C4H9Se is CC(C)(C)[Se-]; C5H5 is c1cc[cH-]c1) in C2/c, COD 4001228", "rev-vdW-DF2": 130.9, "r²SCAN-D4": 109.1, "r²SCAN+rVV10": 129.6, "PBE0-D4": 108.2}], "agreement": {"margin": 2.0, "all methods": {"on_each_member's_sign": {"agree": 2, "disagree": 0}, "on_each_pair's_order": {"agree": 0, "disagree": 1}}, "r²SCAN-D4 against rev-vdW-DF2": {"on_each_member's_sign": {"agree": 2, "disagree": 0}, "on_each_pair's_order": {"agree": 0, "disagree": 0, "too_close_to_tell": 1}, "mean_difference": -18.2, "mean_absolute_difference_as_percent_of_the_mean_size": 14.2, "mean_absolute_difference_in_changes_between_members_as_percent_of_their_mean_size": 133.3}, "r²SCAN+rVV10 against rev-vdW-DF2": {"on_each_member's_sign": {"agree": 2, "disagree": 0}, "on_each_pair's_order": {"agree": 1, "disagree": 0}, "mean_difference": 0.3, "mean_absolute_difference_as_percent_of_the_mean_size": 1.2, "mean_absolute_difference_in_changes_between_members_as_percent_of_their_mean_size": 59.3}, "PBE0-D4 against rev-vdW-DF2": {"on_each_member's_sign": {"agree": 2, "disagree": 0}, "on_each_pair's_order": {"agree": 0, "disagree": 1}, "mean_difference": -16.8, "mean_absolute_difference_as_percent_of_the_mean_size": 13.1, "mean_absolute_difference_in_changes_between_members_as_percent_of_their_mean_size": 218.5}}}, {"quantity": "the temperature at which the crystal's vapour pressure is 133 Pa, in K", "methods_and_checks": ["Plane-wave PAW DFT in VASP 6.6.1, at 520 eV, without spin–orbit coupling. rev-vdW-DF2 relaxed the crystal, with its cell and in its starting symmetry unless a mode at Γ proved clearly unstable, and the free molecule. r²SCAN-D4, r²SCAN+rVV10 and, in all but the dearest crystals, PBE0-D4 are single points on those structures. The compound is taken to stay this crystal and to evaporate whole: melting, other crystal forms, the loss of a ligand and decomposition weren't calculated, so a value doesn't show that it can be sublimed. Every method shares rev-vdW-DF2's harmonic vibrations. The crystal has no thermal expansion or disorder, which overstates the entropy of sublimation and the pressure. The gas is ideal, with one conformer and any mirror image. Above its melting point the real pressure is the liquid's, which is lower. In a check against measurements, rev-vdW-DF2 met our marks for enthalpies and temperatures, but missed our mark for changes between like compounds. They're mostly halides, carbonyls, cyclopentadienyls and β-diketonates, with no amide or alkoxide. Some vibrations, single points and gases' shapes were redone after its first scores. On 69 measured crystals the enthalpy's mean error was 13% in rev-vdW-DF2, 13% in r²SCAN-D4, 19% in r²SCAN+rVV10 and 11% in PBE0-D4, with biases of +8%, +3%, +17% and +3%. Part of that is the measurements', as two of one compound differ by 13% on average, in the 39 that have several. In rev-vdW-DF2 the change between 92 like pairs was off by 14 kJ/mol (81% of its mean size), with the right sign in 40 of the 53 changes of 10 kJ/mol or more. On 29, the kelvins at which a measured pressure is reached were off by 8%, 12%, 8% and 12%, in that order of methods, and the pressures by a mean 1.0, 1.6, 1.0 and 1.7 powers of ten. For the 16 metal-organics, hypothetical packings included, log10 of the calculated pressure over the measured one averaged +1.2, +1.9, +0.1 and +2.4, and 9 M(acac)3's entropies of sublimation were 12 to 20% too high, which r²SCAN+rVV10's high enthalpies offset. Hypothetical packings were off by 24% in 25 enthalpies and 15% in 6 temperatures, in rev-vdW-DF2. The worst temperature, ZrBr4's, was off by -44%."], "members": [{"member": "Ti(C5H5)2(CH3Se)2 (C5H5 is c1cc[cH-]c1; CH3Se is C[Se-]) in P4_12_12, COD 4001225", "rev-vdW-DF2": 469.0, "r²SCAN-D4": 411.0, "r²SCAN+rVV10": 476.0, "PBE0-D4": 426.0}, {"member": "Ti(C4H9Se)2(C5H5)2 (C4H9Se is CC(C)(C)[Se-]; C5H5 is c1cc[cH-]c1) in C2/c, COD 4001228", "rev-vdW-DF2": 514.0, "r²SCAN-D4": 425.0, "r²SCAN+rVV10": 508.0, "PBE0-D4": 421.0}], "agreement": {"margin": 5.0, "all methods": {"on_each_member's_sign": {"agree": 2, "disagree": 0}, "on_each_pair's_order": {"agree": 0, "disagree": 0, "too_close_to_tell": 1}}, "r²SCAN-D4 against rev-vdW-DF2": {"on_each_member's_sign": {"agree": 2, "disagree": 0}, "on_each_pair's_order": {"agree": 1, "disagree": 0}, "mean_difference": -73.5, "mean_absolute_difference_as_percent_of_the_mean_size": 15.0, "mean_absolute_difference_in_changes_between_members_as_percent_of_their_mean_size": 68.9}, "r²SCAN+rVV10 against rev-vdW-DF2": {"on_each_member's_sign": {"agree": 2, "disagree": 0}, "on_each_pair's_order": {"agree": 1, "disagree": 0}, "mean_difference": 0.5, "mean_absolute_difference_as_percent_of_the_mean_size": 1.3, "mean_absolute_difference_in_changes_between_members_as_percent_of_their_mean_size": 28.9}, "PBE0-D4 against rev-vdW-DF2": {"on_each_member's_sign": {"agree": 2, "disagree": 0}, "on_each_pair's_order": {"agree": 0, "disagree": 0, "too_close_to_tell": 1}, "mean_difference": -68.0, "mean_absolute_difference_as_percent_of_the_mean_size": 13.8, "mean_absolute_difference_in_changes_between_members_as_percent_of_their_mean_size": 111.1}}}]}